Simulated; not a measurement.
{"formula": "MoO3", "space_group": "R3c", "property": "Seebeck coefficient against doping and temperature", "of": {"carriers": "electrons"}, "method": {"name": "Boltzmann equation at a constant relaxation time, on HSE06's bands with spin–orbit coupling, as our own script fitted them to its levels and r²SCAN's", "program": "The DFT code and BoltzTraP2 26.3.1", "known_error": "In our only tests with gaps over 1 eV in r²SCAN, on three oxides and TiCoSb, whose gaps reach 2.2 eV, it fell short of all 14 measured coefficients, typically by a third."}, "notes": ["BoltzTraP2 interpolated the bands from 637 k-points that symmetry leaves distinct, and misses further points near the edges by about 2 meV.", "Each mass is that of one parabolic band with as many electrons and the same conductivity or Seebeck coefficient.", "The values without an axis are for grains of all orientations side by side.", "While one sign of carrier conducts, the coefficient depends on how the relaxation time changes with energy, and not on its length. The second set of values has scattering in proportion to the density of states, which in doped crystals missed measurements by more, nearly always falling short, and sometimes had the wrong sign.", "Doping only moves the Fermi level in the static crystal's bands, which is crude at 10²¹ per cm³. Phonon drag and polarons are left out, and whether the crystal can be so doped or so heated isn't calculated.", "The remaining notes are on the crystal's structure and ground state.", "The gap in r²SCAN is typically 20 to 30% too narrow, by our tests."], "caution": "Some of these results are doubtful; see the notes after them.", "structure": {"cell": {"a": 5.266, "c": 13.459}, "sites": [["Mo", "6a", 0, 0, 0], ["O", "18b", 0.0002, 0.4286, 0.2747]], "relaxed_in": "r²SCAN", "starting_structure": "a calculated one from the Alexandria database"}, "values": {"net_doping_per_cm3": [1e+18, 1e+19, 1e+20, 1e+21], "seebeck_coefficient_microvolt_per_K": {"300 K": [-657, -459, -263, -100], "600 K": [-750, -552, -355, -173], "900 K": [-802, -603, -406, -214]}, "seebeck_coefficient_with_scattering_by_density_of_states_microvolt_per_K": {"300 K": [-627, -429, -234, -49], "600 K": [-696, -498, -301, -114], "900 K": [-746, -548, -350, -162]}, "seebeck_coefficient_by_axis_microvolt_per_K": {"a": {"300 K": [-658, -459, -263, -100], "600 K": [-748, -550, -353, -169], "900 K": [-796, -597, -400, -207]}, "c": {"300 K": [-656, -458, -262, -100], "600 K": [-754, -556, -359, -180], "900 K": [-811, -612, -415, -225]}}, "conductivity_over_relaxation_time_1e18_per_ohm_m_s": {"300 K": [0.02, 0.2, 2.0, 19], "600 K": [0.019, 0.19, 1.9, 18], "900 K": [0.017, 0.17, 1.7, 16]}, "conductivity_over_relaxation_time_by_axis_1e18_per_ohm_m_s": {"a": {"300 K": [0.019, 0.19, 1.9, 18], "600 K": [0.017, 0.17, 1.7, 16], "900 K": [0.015, 0.15, 1.5, 15]}, "c": {"300 K": [0.023, 0.23, 2.3, 21], "600 K": [0.021, 0.21, 2.1, 20], "900 K": [0.02, 0.2, 1.9, 19]}}, "fermi_level_above_the_conduction_band_bottom_eV": {"300 K": [-0.14, -0.08, -0.02, 0.09], "600 K": [-0.33, -0.21, -0.09, 0.06], "900 K": [-0.54, -0.36, -0.18, 0.02]}, "conductivity_mass_in_electron_masses": {"300 K": [1.4, 1.4, 1.4, 1.5], "600 K": [1.5, 1.5, 1.5, 1.6], "900 K": [1.7, 1.7, 1.7, 1.8]}, "seebeck_mass_in_electron_masses": {"300 K": [3.6, 3.5, 3.5, 3.6], "600 K": [3.7, 3.7, 3.7, 3.8], "900 K": [3.6, 3.6, 3.6, 3.6]}, "highest_power_factor_over_relaxation_time_1e10_W_per_m_K2_s": {"300 K": 19, "600 K": 53, "900 K": 74}, "doping_at_that_power_factor_per_cm3": {"300 K": 1e+21, "600 K": 1e+21, "900 K": 1e+21}, "seebeck_coefficient_at_that_power_factor_microvolt_per_K": {"300 K": -100, "600 K": -173, "900 K": -214}, "gap_of_these_bands_eV": 3.61}, "ground_state": {"method": "r²SCAN", "program": "dft", "energy_above_hull_meV_per_atom": 14, "magnetic_order": "none"}, "notes_on_the_results": {"notes": ["The bands are r²SCAN's, corrected by a fit to HSE06's own levels at 65 k-points. Near the edges the fit misses a point that is left out of it by about 6 meV, on average.", "The bands have a gap of 3.61 eV, against a gap of 2.69 eV in r²SCAN with spin–orbit coupling.", "Within 0.3 eV of their bottom, the conduction bands have minima at a point near k = (0.3, 0, 0.26) (one valley, in one spin–orbit branch), at a point near k = (0, 0.17, 0.19) (2 valleys, in one spin–orbit branch, 0.13 eV higher) and at Γ (one valley, 0.20 eV higher). Here k is in the reciprocal axes of the conventional cell. Valleys with a barrier of under 15 meV between them count as one. Where the coupling parts the spins, a valley that is named for a point may lie beside it.", "The highest power factor is sought among the dopings of 10¹⁷ to 10²¹ per cm³ that give the coefficient the carriers' own sign, and leave the Fermi level within 0.5 eV of the gap. At 300, 600 and 900 K it is still rising at one of those limits.", "The remaining notes are on the crystal's structure and ground state.", "The crystal's relaxation began in space group Cc with 8 atoms in the primitive cell, and ended within 0.03 Å of the higher symmetry of space group R3c.", "The crystal lies 14 meV per atom above another structure of this formula, one from the Materials Project in space group P2_1/c."]}, "run_times": {"this_property": ["r²SCAN+SOC single point with band energies, 8 runs (8 atoms, 100 k-points): from 8 s (bands at 10 k-points) to 22 s (bands at 135 k-points) on 16 vCPUs (AMD EPYC), summing to 2.0 min.", "Gaussian-process model of a hybrid's correction to the bands, 3 runs: 8 to 9 s each on 4 vCPUs (AMD EPYC), summing to 26 s.", "HSE06+SOC single point with band energies, 2 runs (8 atoms, 48 k-points, light settings): 78 s (bands at 20 k-points) and 1.7 min (bands at 28 k-points) on 16 vCPUs (AMD EPYC).", "BoltzTraP2, band interpolation and Boltzmann transport (8 atoms, 20 bands, 637 irreducible k-points): 22 s on 4 vCPUs (AMD EPYC).", "BoltzTraP2, band interpolation and search for valleys (8 atoms, 20 bands, 637 irreducible k-points): 11 s on 4 vCPUs (AMD EPYC).", "Together these used 84 vCPU-minutes."]}}